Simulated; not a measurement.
{"material": "amorphous SiO₂/largely crystalline HfO₂ with an oxide layer of 50% Ga and 50% Gd", "family": "dipole layers between amorphous silica and largely crystalline hafnia", "design": {"dopant": "Ga", "codopant": "Gd", "share": 50}, "added_cations_1e14_per_cm2": {"Ga": 3.63, "Gd": 3.63}, "method": "Learned potentials made this structure. NEP89 quenched the two films, and PET-MAD relaxed them, and then, with every mass set to 25 u, melted the middle of the stack at 5000 K, held it at 3200 K for 4.5 ps, cooled it to 1400 K in 9 ps and then to 100 K, and relaxed it. r²SCAN in VASP at 420 eV (PAW, Γ point, dipole correction) then relaxed it for up to 12 steps, towards 0.12 eV/Å. Atoms tagged 0 stayed where the potentials put them, and those tagged 2 moved as one body. A threshold shift is the vacuum step of a blank, which is the same stack with a layer of HfO₂, less this stack's. The learned potential is poor for open 4f shells, so it melted Y in place of Gd, and only the DFT relaxation tells the two apart. There Gd is trivalent, with its 4f electrons held in the core, so their levels are left out of the gap. Our DFT code has no PAW file of Eu, Gd or Yb with 4f in the core, so VASP calculated these cells. The undoped ones are our DFT code's.", "check_against_measurements": "This method missed its check: for six elements, differences between mean shifts were 0.32 V off, where 0.25 was allowed and predicting no change gives 0.44. That supports a large change's direction, and not its size. The other quantities are unchecked. No measured shift was compared for Ga. Measured with Gd alone, in other stacks: about −0.35 V from a cap of unknown dose, though +0.11 V without the gate's silicon overlayer (Caraveo-Frescas et al., Applied Physics Letters, 2012).", "limits": "There is no silicon channel, gate metal or fixed charge, and the layer was put at the interface by hand. The potentials have no explicit long-range electrostatics. PET-MAD's energies favour large dipoles more than r²SCAN's do, so it probably exaggerates differences between layers. The slab's free faces can set its gap. The melt's height is fixed by an assumed volume for each oxide, which the added thickness mostly repeats.", "note": "This is one small glass. Its step scatters from glass to glass by 0.6 to 1.2 V, depending on the layer, so only the mean of many is a prediction. A state's shares are of its weight inside VASP's PAW spheres, and another division would give other shares.", "zero_of_the_shifts": "The blank only adds HfO₂ to HfO₂, which should shift nothing, yet its vacuum step lies 0.26 ± 0.05 V from that of the stack with no layer, for an unknown cause. So the zero of these shifts is unsure by about that much, and those from the blank were mostly more negative than the measured ones. This layer's mean shift is negative from the blank and positive from the stack with no layer, so the calculation doesn't show which way it moves a threshold.", "threshold_shift_of_all_cells_V": {"mean": -0.247, "standard_error": 0.072, "cells": 127, "mean_from_the_stack_with_no_layer": 0.017}, "r2SCAN": {"vacuum_step_hafnia_less_silica_eV": -1.443, "slab_gap_eV": 3.962, "highest_filled_state_shares": {"Si": 0.01, "O": 0.97, "Hf": 0.0, "Ga": 0.0, "Gd": 0.02}, "lowest_empty_state_shares": {"Si": 0.0, "O": 0.2, "Hf": 0.77, "Ga": 0.02, "Gd": 0.01}, "threshold_shift_V": -0.097, "largest_force_left_eV_per_angstrom": 0.079, "dopants": {"Ga": {"effective_coordination_number": 4.39, "oxygen_bond_angstrom": 1.901, "share_of_its_oxygens_on_Si": 0.31, "share_of_its_oxygens_on_Hf": 0.62}, "Gd": {"effective_coordination_number": 4.93, "oxygen_bond_angstrom": 2.274, "share_of_its_oxygens_on_Si": 0.41, "share_of_its_oxygens_on_Hf": 0.47}}, "Si_O_Si_bridges": 41, "oxygens_on_one_Si": 14, "O_O_bonds": 0}, "structure_from_the_learned_potentials": {"cell_angstrom": [10.5, 10.5, 30.0], "elements": "Si O Si O O O O Si Si Si O Si Si O O O O O Si O O O Si Si O O Si O O Si Si O Si O O O O O Si O O Si O O O O O Si Si O O O O Si Si O O O O O O Si Si O O O O Si O Si O O O Hf Hf O Hf Hf O Hf Hf O O O O O O O O O Hf Hf Hf O O O O O O O Hf Hf Hf Hf O O O O Hf O O O Hf O O Hf O O O O O Hf O O O O O Hf O O O O Hf O Hf Hf Hf Hf O O O O O Hf O Ga O O Gd Ga O Gd Ga Gd O O O O O Gd Ga O O O", "tags": "11111001000011011001110101010110000100111000010100101100000111001011101122211121121121111122211112121112121211111212221211212212111211111211122111111111111111111111", "positions_angstrom": [[6.465, 6.871, 10.12], [3.314, 9.146, 13.019], [3.065, 4.338, 12.451], [3.939, 1.328, 13.758], [7.185, 0.327, 10.197], [4.228, 0.771, 6.431], [3.615, 0.023, 8.786], [0.096, 6.858, 10.555], [8.544, 1.323, 6.547], [1.654, 8.799, 7.051], [7.317, 7.693, 6.528], [6.32, 3.353, 6.583], [8.376, 5.7, 12.287], [7.676, 3.239, 10.136], [10.498, 6.438, 8.972], [7.095, 5.999, 11.325], [9.772, 5.77, 11.46], [3.289, 8.769, 6.882], [4.272, 9.977, 7.401], [6.612, 8.415, 10.544], [0.383, 9.611, 12.663], [2.434, 5.344, 13.488], [1.027, 1.058, 6.262], [6.111, 3.069, 9.64], [3.034, 5.487, 8.448], [5.379, 2.185, 10.78], [7.544, 6.204, 7.171], [9.626, 8.145, 10.695], [8.376, 9.32, 8.411], [6.915, 9.733, 11.379], [8.589, 2.936, 11.433], [3.107, 3.1, 7.557], [0.102, 6.146, 7.392], [7.594, 2.522, 5.998], [7.888, 10.376, 6.131], [10.148, 2.682, 11.087], [9.104, 5.886, 6.864], [1.35, 9.315, 8.593], [1.21, 2.644, 10.697], [9.744, 0.115, 10.389], [1.461, 7.166, 11.303], [2.081, 4.222, 8.092], [1.308, 1.248, 7.868], [0.946, 4.78, 7.085], [2.177, 1.953, 5.484], [2.071, 2.98, 12.067], [8.712, 1.345, 8.191], [4.866, 9.191, 13.483], [7.343, 9.203, 7.131], [6.665, 4.953, 6.59], [8.236, 9.541, 12.31], [1.139, 9.95, 6.004], [6.818, 2.805, 14.216], [4.058, 5.458, 9.724], [8.544, 0.18, 9.315], [5.803, 9.532, 7.523], [6.145, 2.661, 8.061], [0.892, 7.412, 6.743], [7.179, 6.339, 8.75], [8.397, 4.088, 12.561], [1.418, 3.615, 9.45], [9.708, 9.469, 11.585], [2.012, 0.276, 8.979], [4.918, 3.121, 5.746], [3.22, 5.021, 11.003], [10.025, 1.533, 5.902], [1.763, 1.081, 10.405], [0.62, 3.164, 15.483], [5.292, 4.443, 9.542], [3.613, 2.255, 6.257], [4.844, 6.846, 9.92], [5.076, 9.836, 14.987], [2.001, 9.629, 22.667], [9.007, 7.958, 23.797], [0.268, 5.521, 22.189], [0.232, 2.835, 17.124], [9.01, 2.618, 21.606], [8.971, 1.677, 17.445], [9.016, 4.532, 22.694], [6.217, 3.532, 15.993], [5.633, 7.515, 19.895], [7.258, 6.713, 23.925], [8.445, 0.688, 15.455], [7.358, 1.017, 21.401], [5.505, 1.566, 23.371], [0.321, 6.26, 20.167], [10.411, 8.878, 20.088], [8.27, 6.488, 13.68], [1.898, 1.971, 19.448], [5.538, 1.627, 19.668], [3.748, 0.23, 23.204], [7.249, 0.23, 23.216], [5.504, 7.966, 23.791], [4.418, 3.966, 16.771], [3.759, 3.672, 21.065], [2.252, 9.754, 19.839], [5.183, 9.533, 19.616], [3.759, 9.152, 24.507], [9.327, 7.312, 17.837], [9.008, 1.562, 23.387], [0.455, 0.217, 19.551], [3.768, 0.862, 15.864], [3.778, 0.48, 19.238], [3.768, 5.524, 22.187], [7.837, 3.248, 17.032], [2.006, 1.566, 23.369], [5.734, 1.477, 16.133], [1.996, 7.059, 21.99], [4.229, 5.998, 16.739], [3.679, 1.116, 21.362], [7.53, 0.085, 17.674], [9.007, 1.493, 19.461], [2.019, 2.648, 21.579], [5.518, 4.538, 22.684], [5.996, 5.659, 15.581], [0.246, 0.228, 23.214], [5.498, 7.058, 21.985], [3.757, 6.711, 23.928], [10.396, 0.094, 17.621], [0.253, 9.148, 24.516], [3.224, 7.288, 15.599], [6.958, 0.147, 19.6], [7.247, 9.151, 24.516], [3.7, 6.706, 20.279], [2.017, 4.536, 22.686], [0.258, 6.707, 23.934], [7.268, 3.548, 21.169], [7.272, 5.522, 22.187], [0.245, 3.606, 21.149], [0.619, 7.924, 15.522], [2.119, 10.262, 15.225], [5.506, 9.631, 22.655], [5.48, 2.108, 12.761], [1.815, 7.775, 17.985], [2.362, 3.178, 17.698], [9.012, 7.38, 19.837], [5.482, 2.619, 21.548], [2.003, 7.961, 23.796], [2.191, 2.618, 15.682], [7.271, 6.193, 20.221], [0.258, 1.094, 21.394], [9.01, 7.055, 21.989], [9.001, 9.625, 22.67], [1.874, 7.708, 19.966], [3.717, 1.787, 17.707], [8.527, 1.94, 14.08], [10.354, 2.252, 14.375], [5.714, 10.248, 12.405], [0.567, 6.198, 16.947], [6.713, 10.338, 15.904], [7.51, 8.74, 19.963], [1.95, 0.524, 13.202], [2.36, 8.741, 16.425], [1.87, 7.402, 13.427], [2.405, 5.149, 17.717], [3.561, 9.908, 17.351], [5.598, 7.777, 13.424], [0.394, 4.724, 15.382], [7.418, 8.575, 15.626], [9.427, 9.004, 16.355], [6.809, 7.092, 14.62], [5.288, 6.911, 18.072], [4.512, 3.793, 12.931], [8.014, 1.675, 12.318]]}, "structure_after_r2SCAN": {"cell_angstrom": [10.5, 10.5, 30.0], "elements": "Si O Si O O O O Si Si Si O Si Si O O O O O Si O O O Si Si O O Si O O Si Si O Si O O O O O Si O O Si O O O O O Si Si O O O O Si Si O O O O O O Si Si O O O O Si O Si O O O Hf Hf O Hf Hf O Hf Hf O O O O O O O O O Hf Hf Hf O O O O O O O Hf Hf Hf Hf O O O O Hf O O O Hf O O Hf O O O O O Hf O O O O O Hf O O O O Hf O Hf Hf Hf Hf O O O O O Hf O Ga O O Gd Ga O Gd Ga Gd O O O O O Gd Ga O O O", "tags": "11111001000011011001110101010110000100111000010100101100000111001011101122211121121121111122211112121112121211111212221211212212111211111211122111111111111111111111", "positions_angstrom": [[6.456, 6.871, 10.111], [3.164, 9.193, 12.818], [2.99, 4.341, 12.444], [3.766, 1.306, 13.607], [7.153, 0.341, 10.141], [4.228, 0.771, 6.431], [3.615, 0.023, 8.786], [0.055, 6.852, 10.535], [8.544, 1.323, 6.547], [1.654, 8.799, 7.051], [7.317, 7.693, 6.528], [6.32, 3.353, 6.583], [8.355, 5.687, 12.296], [7.622, 3.313, 10.094], [10.498, 6.438, 8.972], [7.092, 6.003, 11.318], [9.781, 5.785, 11.517], [3.289, 8.769, 6.882], [4.272, 9.977, 7.401], [6.6, 8.426, 10.479], [0.252, 9.468, 12.679], [2.384, 5.334, 13.506], [1.027, 1.058, 6.262], [6.065, 3.095, 9.616], [3.034, 5.487, 8.448], [5.305, 2.192, 10.718], [7.544, 6.204, 7.171], [9.52, 8.092, 10.68], [8.376, 9.32, 8.411], [6.838, 9.752, 11.314], [8.52, 2.946, 11.371], [3.107, 3.1, 7.557], [0.102, 6.146, 7.392], [7.594, 2.522, 5.998], [7.888, 10.376, 6.131], [10.069, 2.653, 11.004], [9.104, 5.886, 6.864], [1.35, 9.315, 8.593], [1.139, 2.659, 10.66], [9.716, 0.074, 10.416], [1.455, 7.177, 11.181], [2.081, 4.222, 8.092], [1.308, 1.248, 7.868], [0.946, 4.78, 7.085], [2.177, 1.953, 5.484], [1.961, 3.021, 12.035], [8.712, 1.345, 8.191], [4.695, 9.186, 13.316], [7.343, 9.203, 7.131], [6.665, 4.953, 6.59], [8.128, 9.542, 12.292], [1.139, 9.95, 6.004], [6.673, 2.827, 14.085], [4.03, 5.483, 9.736], [8.544, 0.18, 9.315], [5.803, 9.532, 7.523], [6.145, 2.661, 8.061], [0.892, 7.412, 6.743], [7.179, 6.339, 8.75], [8.393, 4.067, 12.542], [1.387, 3.62, 9.425], [9.597, 9.403, 11.583], [2.012, 0.276, 8.979], [4.918, 3.121, 5.746], [3.188, 5.027, 11.004], [10.025, 1.533, 5.902], [1.718, 1.087, 10.4], [0.42, 3.14, 15.234], [5.259, 4.471, 9.52], [3.613, 2.255, 6.257], [4.83, 6.857, 9.944], [4.866, 9.814, 14.831], [1.655, 9.614, 22.37], [8.661, 7.943, 23.501], [-0.078, 5.506, 21.892], [-0.003, 2.84, 16.869], [8.669, 2.605, 21.313], [8.72, 1.697, 17.253], [8.671, 4.517, 22.398], [5.979, 3.534, 15.831], [5.304, 7.508, 19.631], [6.912, 6.698, 23.628], [8.233, 0.715, 15.301], [7.037, 1.013, 21.125], [5.159, 1.551, 23.075], [-0.027, 6.251, 19.878], [10.086, 8.874, 19.836], [8.159, 6.471, 13.687], [1.595, 1.957, 19.189], [5.203, 1.601, 19.435], [3.402, 0.215, 22.908], [6.903, 0.215, 22.919], [5.159, 7.951, 23.494], [4.181, 3.936, 16.615], [3.416, 3.656, 20.789], [1.931, 9.73, 19.573], [4.861, 9.517, 19.398], [3.414, 9.137, 24.211], [9.016, 7.355, 17.586], [8.662, 1.547, 23.091], [0.153, 0.207, 19.318], [3.554, 0.828, 15.677], [3.461, 0.454, 19.003], [3.422, 5.51, 21.891], [7.596, 3.273, 16.864], [1.661, 1.551, 23.073], [5.494, 1.494, 15.922], [1.65, 7.044, 21.694], [3.962, 5.965, 16.476], [3.33, 1.104, 21.096], [7.253, 0.146, 17.493], [8.749, 1.53, 19.247], [1.671, 2.638, 21.301], [5.172, 4.523, 22.388], [5.756, 5.627, 15.392], [-0.099, 0.213, 22.918], [5.152, 7.043, 21.688], [3.411, 6.696, 23.631], [10.119, 0.116, 17.404], [-0.093, 9.133, 24.219], [3.094, 7.352, 15.372], [6.616, 0.125, 19.368], [6.901, 9.136, 24.219], [3.363, 6.686, 20.016], [1.671, 4.521, 22.389], [-0.088, 6.692, 23.638], [6.921, 3.534, 20.897], [6.927, 5.507, 21.89], [-0.096, 3.599, 20.872], [0.427, 7.822, 15.313], [1.89, 10.24, 15.063], [5.16, 9.616, 22.359], [5.354, 2.07, 12.68], [1.512, 7.737, 17.746], [2.142, 3.175, 17.456], [8.677, 7.391, 19.56], [5.138, 2.612, 21.274], [1.658, 7.946, 23.499], [1.99, 2.623, 15.452], [6.937, 6.192, 19.942], [-0.052, 1.101, 21.13], [8.664, 7.04, 21.693], [8.655, 9.61, 22.373], [1.528, 7.706, 19.71], [3.446, 1.752, 17.482], [8.369, 1.975, 13.942], [10.22, 2.141, 14.155], [5.606, 10.252, 12.302], [0.203, 6.103, 16.724], [6.493, 10.348, 15.731], [7.175, 8.73, 19.696], [1.743, 0.567, 13.034], [2.151, 8.711, 16.244], [1.749, 7.422, 13.336], [2.134, 5.144, 17.4], [3.344, 9.876, 17.164], [5.415, 7.761, 13.247], [0.088, 4.674, 15.06], [7.192, 8.594, 15.439], [9.261, 9.025, 16.04], [6.598, 7.079, 14.479], [4.95, 6.898, 17.826], [4.424, 3.756, 12.915], [7.875, 1.683, 12.191]]}, "run_times": ["melt and quench of 2 cells with the learned potential PET-MAD, 64 runs (164 atoms): 2,057 to 6,006 s each on 4 vCPUs (AMD EPYC, Intel Xeon).", "r²SCAN relaxation in VASP, 128 runs (164 atoms): 803 to 10,857 s each on 16 vCPUs (AMD EPYC, Intel Xeon).", "HSE06 single point in VASP, 4 runs (164 atoms): 1,574 to 2,315 s each on 16 vCPUs (AMD EPYC, Intel Xeon)."]}